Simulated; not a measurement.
{"formula": "Ga3Cl7", "space_group": "Pna2_1", "property": "surface energy and band edges", "of": {"face": "(1 0 0)", "termination": "half a plane of Cl, with Cl at 0.19 Å beneath it as cut"}, "method": {"name": "r²SCAN+rVV10 on a slab, with HSE06 for the band edges that are marked so", "program": "dft", "known_error": "In our tests on ten faces, ionisation energies were on average 0.4 eV off in HSE06 and 0.8 in r²SCAN, and up to 1.1 and 1.7 too low (MgO), and seven faces' affinities 0.3 and 0.4 eV off on average, and up to 0.9 and 1.2; the surface energy is untested."}, "notes": ["The cut leaves half of one plane on each side, and a face that ends in a whole plane can have very different values.", "The cut breaks 2.2 Ga–Cl (2.93 Å) bonds per nm², for the two new faces together.", "The slab is bare and stoichiometric. A learned potential (PET-OMat) chose its cut and starting positions, from which r²SCAN+rVV10 relaxed it, with its middle held. A reconstruction may have been missed.", "The remaining notes are on the crystal's structure and ground state.", "The gap of a halide in r²SCAN+rVV10 is typically 25 to 35% too narrow, by our tests."], "caution": "The crystal's structure or ground state is in some doubt; see the notes after the results.", "structure": {"cell": {"a": 11.651, "b": 8.671, "c": 10.446}, "sites": [["Ga", "4a", 0.0956, 0.1376, 0], ["Ga", "4a", 0.1151, 0.6217, 0.1088], ["Ga", "4a", 0.1757, 0.0741, 0.345], ["Cl", "4a", 0.0011, 0.8067, 0.1621], ["Cl", "4a", 0.0177, 0.1797, 0.28], ["Cl", "4a", 0.0324, 0.4555, -0.0175], ["Cl", "4a", 0.1542, 0.8713, 0.465], ["Cl", "4a", 0.2161, 0.5235, 0.2586], ["Cl", "4a", 0.2064, 0.545, 0.6886], ["Cl", "4a", 0.2427, 0.7522, -0.022]], "relaxed_in": "r²SCAN+rVV10", "starting_structure": "a measured one from the Crystallography Open Database", "slab": {"atoms": 80, "thickness_A": 23.3, "surface_cell": {"a": 8.67, "b": 10.45, "gamma": 90.0}}}, "values": {"surface_energy_J_per_m2": 0.14, "ionisation_energy_eV": 7.37, "electron_affinity_eV": 3.01, "ionisation_energy_hse06_eV": 7.72, "electron_affinity_hse06_eV": 2.67, "gap_at_face_eV": 4.35, "tensile_surface_stress_averaged_over_directions_N_per_m": -0.1, "outer_atoms_move_out_from_slab_middle_A": {"Cl": -0.03}}, "ground_state": {"method": "r²SCAN+rVV10", "program": "dft", "energy_above_hull_meV_per_atom": 14, "magnetic_order": "none"}, "notes_on_the_results": {"notes": ["The remaining notes are on the crystal's structure and ground state.", "The crystal's relaxation moved far from the starting structure.", "Its volume ends 5% smaller than in the measured structure from which it began, which is beyond the usual error."]}, "run_times": {"this_property": ["The learned potential PET-OMat, first guess at the structure, which DFT may not use (40 atoms): 12 s on 4 vCPUs (Intel Xeon).", "The learned potential PET-OMat, screening and relaxations of candidate slabs, 4 runs (at most 128 atoms): from 2.1 min (1 face) to 11 min (13 faces) on 16 vCPUs (AMD EPYC), summing to 20 min.", "r²SCAN+rVV10 relaxation in a fixed cell, 7 runs (4 k-points, cell with vacuum): from 15 s (40 atoms, 6 steps) to 5.5 min (120 atoms, 9 steps) on 16 vCPUs, summing to 18 min.", "r²SCAN+rVV10 single point, 14 runs: from 17 s (40 atoms, 16 k-points) to 2.0 min (80 atoms, 6 k-points, cell with vacuum) on 16 vCPUs, summing to 11 min.", "r²SCAN+rVV10 single point with band energies, 4 runs: from 11 s (40 atoms, 8 k-points, bands at 1 k-point) to 7.8 min (120 atoms, 4 k-points, bands at 14 k-points, cell with vacuum) on 16 vCPUs (Intel Xeon), summing to 17 min.", "HSE06 single point with band energies (40 atoms, 4 k-points, bands at 1 k-point): 26 s on 32 vCPUs (Intel Xeon).", "HSE06 single point (40 atoms, 4 k-points, cell with vacuum): 1.8 min on 16 vCPUs (Intel Xeon).", "Together these used 18 vCPU-hours.", "These runs were for 6 cuts of its faces together."]}}